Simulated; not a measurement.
{"formula": "SrScAg2", "space_group": "P4/mmm", "property": "optical response and colour of a metal", "method": {"name": "r²SCAN", "program": "dft", "known_error": "In our tests on 21 metals, its reflectance near 633 nm missed the measured one by 4 percentage points in the median, but by 19 to 28 in copper, TiN and AuAl₂, and in an earlier test by 38 in VN."}, "notes": ["The spectrum is that of independent particles, without local fields or spin–orbit coupling. The free electrons' damping isn't calculated, but taken as 0.1 eV. The transitions between bands are smeared by 0.1 eV, and their lifetimes, which would smooth peaks and dips, are left out.", "A reflectance is a flat surface's at normal incidence, and the colour is that of its mirror reflection in daylight. They and ε are means over polarisations. The film is free-standing and has that mean ε, and the sunlight is AM1.5G. The sphere is far smaller than the wavelength, and a value for a range is a mean over photon energy. The dip is the lowest clear local minimum from 390 to 750 nm, and its place is only rough.", "r²SCAN puts the filled d bands of Ag too high, so any transitions from them begin too low, in a true metal by some tenths of an eV.", "The lowest plasmon is taken as the first energy at which ε₁ rises through zero with an ε₂ under 2, or under 5 if that zero is sharp. The strongest peak of energy loss can lie far higher. Over 8 eV ε₁ often grazes zero, so the plasmon can be many eV wide, and another zero could have counted. Its energy hasn't been tested against measurement."], "structure": {"cell": {"a": 3.599, "c": 7.473}, "sites": [["Sr", "1a", 0, 0, 0], ["Sc", "1b", 0, 0, 0.5], ["Ag", "2h", 0.5, 0.5, 0.3027]], "relaxed_in": "r²SCAN", "starting_structure": "a calculated one from the Alexandria database"}, "values": {"unscreened_plasma_energy_of_free_electrons_eV": 4.55, "least_unscreened_plasma_energy_over_polarisations_eV": 3.95, "polarisation_of_plasmon_and_onset": "across c", "lowest_plasmon_eV": 10.38, "interband_onset_eV": null, "reflectance_percent": {"450 nm": 44, "550 nm": 49, "633 nm": 43, "650 nm": 44}, "permittivity_at_633_nm": {"ε1": -0.94, "ε2": 8.8}, "dip_in_reflectance": {"wavelength_nm": 620, "reflectance_percent": 43}, "interband_ε2": {"0.5 eV": 70, "0.75 eV": 28, "1 eV": 13, "1.25 eV": 12, "1.5 eV": 7.8, "2 eV": 8.8, "3 eV": 6.3, "5 eV": 4.7}, "plasmonic_quality_−ε1/ε2_at_633_nm": 0.11, "colour_CIELAB": {"L*": 74, "a*": -6, "b*": 3, "C*": 7}, "sunlight_absorbed_by_an_opaque_piece_percent": 41, "daylight_through_a_10_nm_film_percent": 41, "width_of_hyperbolic_range_eV": 0.0, "absorption_of_a_small_sphere_in_water_um2_per_um3": {"400 to 700 nm": 31, "700 to 1350 nm": 10}, "mean_interband_ε2_from_800_to_2500_nm": 22}, "ground_state": {"method": "r²SCAN", "program": "dft", "energy_above_hull_meV_per_atom": 70, "magnetic_order": "none"}, "notes_on_the_results": {"notes": ["The free electrons' plasma energy is 4.55 eV (4.8 across c and 3.9 along c). The plasmon is given for light polarised across c, where the crystal conducts best. That polarisation's ε₁ first rises through zero at 3.98 eV, but with an ε₂ of 3.8 that is too damped to count as a plasmon. With such a loss a zero counts only if its width is under a fifth of its energy, and this one's width is 1.55 eV. The lowest zero that is sharp, or has little loss, is the plasmon at 10.38 eV.", "Up to 8 eV, the mean ε₂ of the transitions between bands has local peaks of 11 at 2.2 eV and 5.6 at 4.7 eV. For light polarised across c, the ε₂ of the transitions between bands is already over 1 at 0.3 eV, the lowest energy that is looked at, so no onset is given. A clear window, in which it stays under 1 just above the plasmon, is looked for only where the plasmon lies under 5 eV.", "At 633 nm, by axis, ε is −2.1 + 8.8i across c and 1.4 + 8.8i along c. Depending on the polarisation, it reflects 46% across c and 37% along c, a contrast of 9 points.", "Between 0.5 and 5 eV, a small sphere of it in water absorbs with its most prominent peak at 3.92 eV, where its cross-section for each volume is 61 μm² per μm³ and ε is −0.25 + 4.1i for the polarisation that absorbs most. The sphere's plasmon needs ε₁ near −3.5 and a small ε₂.", "From 5.97 eV to 6.44 eV, ε₁ is negative for one polarisation and positive for another, and that is the widest of several such stretches. But to count as hyperbolic it has to be larger in size than ε₂ in both, and no such range is 0.05 eV wide. Within that stretch it comes nearest at 6.36 eV, where ε is −0.85 + 4.7i across c and 1.3 + 6.9i along c."]}, "run_times": {"this_property": ["r²SCAN single point with independent-particle optics (4 atoms, 576 k-points, 70 bands, k·p interpolation between the k-points): 31 s on 4 vCPUs (AMD EPYC)."]}}